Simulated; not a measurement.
{"formula": "CaSnO3", "space_group": "Pnma", "property": "the elastic constants, and the bulk, shear and Young's moduli", "method": {"name": "small strains, starting from the crystal as relaxed in r²SCAN", "program": "VASP 6.6.1", "run_in": "r²SCAN", "as_run": ["VASP strained the relaxed crystal, in r²SCAN."], "in_general": "The cell is strained slightly along each independent direction, its atoms are relaxed, and the elastic constants are read from the stresses, in the ground state's own method and magnetic order. The moduli are Hill's means for a dense polycrystal at 0 K. They say how a perfect crystal gives at first, and nothing of when it yields or breaks. Our DFT code, VASP or ABINIT gives the forces and stresses, and our own scripts fit the constants to them. Outside our DFT code they also relax the atoms, and they correct VASP's stress for its cutoff."}, "notes": ["VASP strained the relaxed crystal, in r²SCAN."], "structure": {"cell": {"a": 5.685, "b": 7.894, "c": 5.512}, "sites": [["Ca", "4c", 0.0535, 0.25, 0.4858], ["Sn", "4a", 0, 0, 0], ["O", "4c", 0.4608, 0.25, 0.6042], ["O", "8d", 0.2011, 0.5546, 0.6976]], "relaxed_in": "r²SCAN", "starting_structure": "a measured one from the Crystallography Open Database"}, "values": {"bulk_modulus_in_GPa": 168, "shear_modulus_in_GPa": 89, "Young's_modulus_in_GPa": 227}, "notes_on_the_results": {"notes": ["Elastic constants in GPa (atoms relaxed under strains of about 1%, x along a and y in the plane of a and b): C₁₁ = 311, C₁₂ = 109, C₁₃ = 121, C₂₂ = 290, C₂₃ = 100, C₃₃ = 257, C₄₄ = 80.5, C₅₅ = 90.7, C₆₆ = 99.2.", "A polycrystal, by Hill's mean: bulk modulus 168 GPa, shear modulus 88.8 GPa, Young's modulus 227 GPa, Poisson's ratio 0.28."]}, "run_times": {"this_calculation": ["The learned potential PET-OMat, finite-difference Hessian to precondition DFT's relaxation, 7 runs (20 atoms): 8 to 10 s each on 4 vCPUs (Intel Xeon), summing to 68 s.", "VASP, r²SCAN relaxation in a fixed cell for the elastic constants, 7 runs (20 atoms, 72 k-points): from 7.3 min (2 steps) to 20 min (4 steps) on 16 vCPUs, summing to 85 min.", "Together these used 23 vCPU-hours."]}}